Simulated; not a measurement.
{"material": "amorphous Si₅₂Ta₂₇Y₂₁ oxynitride with 30% N", "family": "silicate, aluminate and oxynitride glasses", "design": {"Al": 0, "Mg": 0, "Sr": 0, "La": 0, "Y": 21, "Sc": 0, "Ta": 27, "Ti": 0, "nitrogen": 30}, "nominal_atomic_percent": {"Si": 18.8, "Ta": 9.76, "Y": 7.59, "O": 44.69, "N": 19.15}, "method": "A learned potential (a NEP fitted to r²SCAN) cooled 13 melts of about 400 atoms from 3825 K at 7 K/ps in LAMMPS. Its dynamics became unstable in 3 more. Anions were kept from pairing in the melts, and any percentage of N in the name is of the anions. The densities and neighbours are the potential's, at 300 K, over the 13 that stayed amorphous. The mean coordination counts the anions around a cation, which lie within 2.1 Å of Si, 2.6 Å of Ta and 3 Å of Y, or 0.1 Å more for nitrogen. The neighbours are counted in the same way. The rest are means over small cells, which the potential quenched faster. r²SCAN in the DFT code relaxed the atoms without spin, in a cell whose volume the potential had set, and HSE06 was run on the result. A gap lies between a cell's highest filled and lowest empty levels at Γ, so tail and defect states count. The formation energy is from the elements' crystals and O₂ and N₂ molecules, with no correction. The quench is many orders of magnitude faster than any real melt's, and the glass has no hydrogen or pores, so a deposited film may be denser or lighter. This composition may crystallise, unmix or lose nitrogen when it is really melted.", "check_against_measurements": {"summary": "This method's density was compared with 56 measurements on bulk silicate, aluminate and oxynitride glasses, of which 23 were new after the potential's last refit. It was 4% low on average and 11% low at worst, in the only glass with Ta, and a change between two glasses was off by 3.7% (root mean square). Only one glass had Ti, and every one with nitrogen also had Mg, Sr, Sc, Y or La. The number density is the same quantity over the known mean mass, so it has the same errors. No deposited film was compared, and nor was any gap, formation energy or coordination number.", "properties": {"density": {"bar": "met", "least_change_taken_as_resolved": "8%"}, "number density": {"bar": "met", "least_change_taken_as_resolved": "8%"}}}, "density_g_per_cm3": {"mean": 4.829, "standard_error": 0.028}, "atoms_per_nm3": {"mean": 73.566, "standard_error": 0.421}, "mean_coordination": {"mean": 4.91, "standard_error": 0.01}, "formation_energy_ev_per_atom": {"mean": -2.468, "standard_error": 0.01}, "r2scan_gap_ev": {"mean": 2.895, "standard_error": 0.188}, "hse06_gap_ev": {"mean": 3.814, "standard_error": 0.208}, "each_glass_density_g_per_cm3": [4.86, 4.819, 4.709, 4.873, 4.805, 4.849, 4.932, 4.922, 4.809, 4.608, 4.796, 4.797, 5.003], "neighbours": {"Si": {"O": {"number": 2.523, "distance_angstrom": 1.644}, "N": {"number": 1.484, "distance_angstrom": 1.719}}, "Ta": {"O": {"number": 3.164, "distance_angstrom": 2.022}, "N": {"number": 2.193, "distance_angstrom": 2.029}}, "Y": {"O": {"number": 5.048, "distance_angstrom": 2.378}, "N": {"number": 1.518, "distance_angstrom": 2.509}}}, "small_cells": {"asked": 6, "relaxed": 6, "with_hse06": 6, "whose_relaxation_ended_early": 0, "with_crystalline_order": 0}, "run_times": ["a learned potential's quench at 7 K/ps in LAMMPS, 4 melts to a run, 4 runs (398 to 401 atoms): 4,057 to 4,142 s each on 4 vCPUs (AMD EPYC).", "a learned potential's quench of 6 small cells in LAMMPS (83 atoms): 246 s on 4 vCPUs (AMD EPYC).", "r²SCAN relaxation, 6 runs (80 to 83 atoms): 44 to 169 s each on 16 vCPUs (AMD EPYC, Intel Xeon).", "r²SCAN single point, 6 runs (80 to 83 atoms): 6 to 11 s each on 16 vCPUs (AMD EPYC, Intel Xeon).", "HSE06 single point, 6 runs (80 to 83 atoms): 14 to 25 s each on 16 vCPUs (AMD EPYC, Intel Xeon)."]}